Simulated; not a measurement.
{"formula": "W2Ga5", "space_group": "P4/mbm", "property": "surface energy and work function", "of": {"face": "(2 0 1)", "termination": "half a plane of Ga, with WGa at 0.30 Å beneath it as cut"}, "method": {"name": "r²SCAN on a slab", "program": "dft", "known_error": "In our r²SCAN tests, work functions were 0.2 eV too low on average and up to 0.7 (37 faces of 16 crystals), and five elements' mean surface energies within 21% of measurement; compounds' are untested."}, "notes": ["The surface stress is rough: in our test on one face of a metal, it went from 0.8 to 1.9 N/m with the mesh and the thickness.", "The cut leaves half of one plane on each side, and a face that ends in a whole plane can have very different values.", "The cut breaks 20.9 W–Ga (2.67 to 2.77 Å), 18.8 Ga–Ga (2.67 to 2.78 Å) and 4.2 W–W (2.71 Å) bonds per nm², for the two new faces together.", "The slab is bare and stoichiometric. A learned potential (PET-OMat) chose its cut and starting positions, from which r²SCAN relaxed it, with its middle held. A reconstruction may have been missed, and no other thickness was tried.", "The values leave out spin–orbit coupling."], "caution": "Some of these results are doubtful; see the notes after them.", "values": {"surface_energy_J_per_m2": 1.29, "work_function_eV": 4.38, "tensile_surface_stress_averaged_over_directions_N_per_m": 3.1, "outer_atoms_move_out_from_slab_middle_A": {"Ga": -0.04}}, "structure": {"cell": {"a": 9.075, "c": 2.706}, "sites": [["W", "4g", 0.1794, 0.6794, 0], ["Ga", "2c", 0, 0.5, 0.5], ["Ga", "8j", 0.0583, 0.1993, 0.5]], "relaxed_in": "r²SCAN", "starting_structure": "a calculated one from the Materials Project", "slab": {"atoms": 70, "thickness_A": 11.6, "surface_cell": {"a": 9.07, "b": 10.57, "gamma": 90.0}}}, "ground_state": {"method": "r²SCAN", "program": "dft", "energy_above_hull_meV_per_atom": 125, "magnetic_order": "none"}, "notes_on_the_results": {"notes": ["Relaxing forms new Ga–Ga bonds of 2.89 Å in place of severed ones.", "It moves Ga atoms by up to 1.8 Å, so the values are of a face that has rearranged, and may no longer end as it was cut.", "Another cut of this face gives 1.25 J/m², as the mean of its two sides."]}, "run_times": {"this_property": ["The learned potential PET-OMat, first guess at the structure, which DFT may not use (14 atoms): 7 s on 4 vCPUs (AMD EPYC).", "The learned potential PET-OMat, screening and relaxations of candidate slabs, 4 runs (at most 112 atoms): from 62 s (1 face) to 4.8 min (9 faces) on 16 vCPUs (AMD EPYC), summing to 9.2 min.", "r²SCAN relaxation in a fixed cell, 7 runs (cell with vacuum): from 21 s (28 atoms, 42 k-points, 7 steps) to 3.0 min (56 atoms, 28 k-points, 7 steps) on 16 vCPUs (AMD EPYC), summing to 12 min.", "r²SCAN single point, 11 runs: from 18 s (14 atoms, 960 k-points) to 3.0 min (70 atoms, 36 k-points, cell with vacuum) on 16 vCPUs (AMD EPYC), summing to 12 min.", "Together these used 8.8 vCPU-hours.", "These runs were for 7 cuts of its faces together."]}}